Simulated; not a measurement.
{"formula": "Rb4YbI6", "space_group": "R-3c", "property": "relaxed structure and formation energy", "method": {"name": "r²SCAN+rVV10", "program": "our DFT code", "known_error": "On compounds with a large volume per atom in our tests, it missed measured formation enthalpies by 0.06 eV per atom and volumes by 1.7% on average. Its competing phases and elements may have used any of our builds. Put on one zero, their energies agreed within 0.13 meV per atom in nine of ten, but about one magnetic run in fifty ended in another state."}, "notes": ["A learned potential took the relaxation's first steps, and DFT finished it. No distortion of lower symmetry was looked for, except any that an order of spins or orbitals brings, so the crystal may be unstable against one.", "The values with spin–orbit coupling rest on a further run, with no atom moved. All the others leave it out. In our tests on six compounds, our DFT code and VASP differed by 0.01 eV per atom on average in the coupling's effect on the formation energy.", "The hull is built from a list of measured and predicted phases of these elements, in the same method. Most of those were relaxed by a learned potential and then loosely by DFT, which in a few left the potential's cell as it was.", "A label such as Rb1 counts that element's sites, in the structure's order.", "The formation energy is relative to bcc Rb, fcc Yb and solid I₂.", "Our list of phases has no other structure of this formula, so none was compared.", "r²SCAN binds trivalent Yb too weakly, by about 0.6 eV for each Yb atom beyond its usual error, and divalent YbCl₂ by 0.4, in our tests against measurement.", "Its band edges weren't searched for again with spin–orbit coupling, so its gap with that may be too wide. Its two gaps alone don't show whether spin–orbit coupling has inverted the bands.", "With spin–orbit coupling a gap in r²SCAN+rVV10 is usually too narrow, unless the bands are inverted, so it needn't be nearer the real one than the gap without."], "structure": {"cell": {"a": 13.993, "c": 17.349}, "sites": [["Rb", "6a", 0, 0, 0.25], ["Rb", "18e", 0.3817, 0, 0.25], ["Yb", "6b", 0, 0, 0], ["I", "36f", 0.0335, 0.1963, 0.396]], "relaxed_in": "r²SCAN+rVV10", "before_relaxation": {"source": "a calculated one from the Materials Project", "space_group": "R-3c", "cell": {"a": 14.406, "c": 17.745}, "sites": [["Rb", "6a", 0, 0, 0.25], ["Rb", "18e", 0.3802, 0, 0.25], ["Yb", "6b", 0, 0, 0], ["I", "36f", 0.0329, 0.1926, 0.3976]]}}, "values": {"formation_energy_eV_per_atom": -1.735, "energy_above_hull_meV_per_atom": 0, "cohesive_energy_eV_per_atom": 3.03, "band_gap_eV": 0.96, "gap_is_direct": true, "least_direct_gap_eV": 0.96, "density_g_per_cm3": 4.32, "volume_Å3_per_atom": 44.58, "magnetic_order": "none", "formation_energy_with_spin_orbit_eV_per_atom": -1.708, "band_gap_with_spin_orbit_eV": 0.41, "least_direct_gap_with_spin_orbit_eV": 0.41, "dimensions_of_bonding": 3, "is_polar": false, "nearest_neighbours_Å": {"Yb–I": 3.12, "Rb–I": 3.59}, "neighbours": {"Rb1": "6 I at 3.59 Å [distorted RbI₆ trigonal prism]", "Rb2": "8 I at 3.73 to 3.88 Å", "Yb": "6 I at 3.12 Å [YbI₆ octahedron]", "I": "1 Yb at 3.12 Å and 5 Rb at 3.59 to 3.88 Å"}, "lowest_mixture_of_other_formulas": [{"formula": "RbI", "space_group": "Fm-3m", "share_of_atoms": 0.545, "formation_energy_eV_per_atom": -1.71, "structure_is_from": "the Materials Project"}, {"formula": "RbYbI3", "space_group": "Pnma", "share_of_atoms": 0.455, "formation_energy_eV_per_atom": -1.754, "structure_is_from": "the Materials Project"}], "energy_above_that_mixture_meV_per_atom": -5}, "notes_on_the_results": {"notes": ["No moments survive from a start with parallel spins.", "The band gap is direct, at Γ. The valence bands are as high at the zone-boundary point k = (0, 0.5, 1), to within 0.01 eV. r²SCAN puts ytterbium's filled 4f states too high, so the real gap may be much wider than r²SCAN's. Here k is in the reciprocal axes of the conventional cell."]}, "run_times": {"relaxation_and_ground_state": ["Our DFT code, r²SCAN+rVV10 single point, 2 runs (22 atoms): 15 s (4×4×4 k-mesh) and 18 s (3×3×3 k-mesh, spin-polarised) on 16 vCPUs (AMD EPYC).", "Our DFT code, r²SCAN+rVV10 single point (22 atoms, 3×3×3 k-mesh): 30 s on 4 vCPUs (AMD EPYC).", "Our DFT code, r²SCAN+rVV10 relaxation, 2 runs (22 atoms): 20 s (54 k-points, 2 steps) and 22 s (3×3×3 k-mesh, 5 steps) on 16 vCPUs (AMD EPYC).", "Our DFT code, r²SCAN+rVV10 single point with band energies, 2 runs (22 atoms, 32 k-points): 23 s (bands at 24 k-points) and 23 s (bands at 16 k-points) on 16 vCPUs (AMD EPYC).", "Our DFT code, r²SCAN+rVV10+SOC single point with band energies (22 atoms, 3×3×3 k-mesh, bands at 6 k-points): 32 s on 16 vCPUs (AMD EPYC).", "Together these used 43 vCPU-minutes."]}}